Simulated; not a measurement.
{"formula": "AuSbO4", "space_group": "Cmmm", "property": "Bader charges", "method": {"name": "r²SCAN+rVV10, with Bader's analysis of the density", "program": "our DFT code", "known_error": "In our tests on over 100 crystals, our DFT code's and VASP's mean charges of an element differed by 0.01 e in the median, and by about 0.3 e at most, in perchlorates, where our DFT code's match a calculation with all the electrons."}, "notes": ["Sites are numbered by element in the order of the structure's list, and are given only where an element's atoms differ by 0.05 e or more.", "A Bader charge is not an oxidation state: in a salt it's usually smaller, and in an alloy it also counts how the atoms share the space.", "Our own script averages the atoms' charges, and gives any maximum of the density on a bond between two like atoms of a non-metal or metalloid to those atoms.", "The values leave out spin–orbit coupling.", "The remaining notes are on the crystal's structure and ground state.", "In our tests on compounds of Rh, Ir, Pd, Pt or Au with oxygen or a halogen, the gap in r²SCAN+rVV10 was typically 30 to 50% narrower than HSE06's, which may itself be too wide."], "structure": {"cell": {"a": 6.634, "b": 8.205, "c": 3.031}, "sites": [["Au", "2a", 0, 0, 0], ["Sb", "2c", 0.5, 0, 0.5], ["O", "4h", 0.1934, 0, 0.5], ["O", "4i", 0, 0.3442, 0]], "relaxed_in": "r²SCAN+rVV10", "starting_structure": "a calculated one from the Alexandria database"}, "values": {"mean_charges_e": {"Au": 1.36, "Sb": 3.04, "O": -1.1}, "charges_of_unlike_sites_e": {"O1": -1.0, "O2": -1.2}, "mean_basin_volumes_Å3": {"Au": 16.8, "Sb": 9.4, "O": 14.1}}, "ground_state": {"method": "r²SCAN+rVV10", "program": "our DFT code", "energy_above_hull_meV_per_atom": 65, "magnetic_order": "none"}, "run_times": {"this_property": ["Our DFT code, r²SCAN+rVV10 single point with Bader charges (6 atoms, 432 k-points): 10 s on 4 vCPUs (AMD EPYC)."]}}